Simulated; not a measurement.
{"material": "ZrIr₃ on SiGe(001)", "family": "metallic compounds on silicon and germanium", "design": {"semiconductor": "SiGe", "face": "(001)", "contact": "ZrIr3"}, "name": "ZrIr₃ on SiGe(001)", "semiconductor": "SiGe", "semiconductor_face": "(001)", "contact": "ZrIr3", "contact_structure": "relaxed from COD 1523584", "contact_space_group": "Pm-3m", "spin": "none, so any magnetic order is left out", "terminating_element": null, "segregated_element": null, "method": "Periodic cells of alternating semiconductor and contact, each with two interfaces and its own orientation of the contact, which takes the strain. The learned potential PET-MAD chose each cell's endings and arrangement. Our DFT code then relaxed all but the semiconductor's middle in r²SCAN (PAW, 480 eV). A barrier joins r²SCAN's Fermi level to the bulk's HSE06 band edges through the electrostatic potential in that middle, with spin–orbit coupling in the valence edge. It and the interface energy are means of the cell's two interfaces. The interface energy is against the bulk semiconductor and the strained contact, whose strain energy is the learned potential's, at the chemical potentials given, which are in the middle of any range that is left free, and against the pure element for any added atoms. That with no reservoir has each cell at the potentials that favour it least, of those that the two crystals allow. A relaxation has settled once its forces are under 0.12 eV/Å and the next step promises under 0.03 eV, or once they are under 0.35 eV/Å and two steps have gained under 0.03 eV.", "check_against_measurements": {"summary": "This method failed its comparison with measurements on such contacts. Against published barriers of 12 compound contacts on Si and Ge, half of them sputtered nitrides and most with one reading, it was 0.30 eV off (root mean square). The difference between two contacts was 0.36 eV off, which is worse than the 0.26 eV of predicting none, and had the right sign in only 7 of 18 pairs that differ by 0.2 eV or more. Three of the nitrides, including the worst miss, had an amorphous layer at the interface, which the calculation lacks, but it fails without them too. SiGe and interface energies are unchecked. So these values are this method's, and aren't known to be a real contact's.", "properties": {}}, "notes": ["every interface is clean and at 0 K; the search lets the outer 3 to 4 Å of each crystal mix, which for a reactive metal can take up most or all of the contact, as that may be only 11 Å thick", "the search is short and can miss the lowest arrangement, and the barriers have no image lowering or band bending", "the k-mesh is shifted to leave out the zone's centre, so states at a band's very edge aren't sampled; a negative barrier means that the Fermi level lies in the band, and its size is rough", "VASP supplied the band edges' small steps from the k-mesh to the true extrema, and the spin–orbit shift", "SiGe is an ordered crystal, which stands for the alloy with equal parts"], "caution": "Some of these results are doubtful; see the notes after them.", "electron_barrier_eV": 0.62, "hole_barrier_eV": 0.42, "hse06_band_gap_eV": 1.03, "interface_energy_J_per_m2": 0.25, "interface_energy_with_no_reservoir_J_per_m2": 0.62, "values_are": "means over the cells", "cells_without_a_result": 0, "barrier_standard_error_eV": 0.1, "barrier_standard_error_is": "from the 0.14 eV by which such a contact's cells usually scatter", "chemical_potentials_against_the_elements_eV": {"Si": 0.01, "Ge": 0.01, "Zr": -1.62, "Ir": -0.53}, "cells": [{"contact_face": "(100)", "contact_strains_percent": [-0.9, -0.9], "area_angstrom2": 61.5, "formula": "Ge36Ir40Si40Zr16", "electron_barrier_eV": 0.67, "hole_barrier_eV": 0.37, "interface_energy_J_per_m2": 0.26, "k_mesh": [4, 4, 1], "largest_force_eV_per_angstrom": 0.076, "relaxation_settled": true, "thickest_mixed_layer_angstrom": 0.0, "contact_atoms": 56, "contact_atoms_over_3.6_angstrom_from_the_semiconductors": 40, "structure_from_the_learned_potential": {"lattice_angstrom": [[7.841, 0.0, 0.0], [0.0, 7.841, 0.0], [-3.928, -0.011, 40.524]], "species": ["Ir", "Ir", "Ir", "Ir", "Ir", "Ir", "Ir", "Ir", "Zr", "Zr", "Zr", "Zr", "Ir", "Ir", "Ir", "Ir", "Si", "Si", "Si", "Si", "Ge", "Ge", "Ge", "Ge", "Si", "Si", "Si", "Si", "Ge", "Ge", "Ge", "Ge", "Si", "Si", "Si", "Si", "Ge", "Ge", "Ge", "Ge", "Si", "Si", "Si", "Si", "Ge", "Ge", "Ge", "Ge", "Si", "Si", "Si", "Si", "Ge", "Ge", "Ge", "Ge", "Si", "Si", "Si", "Si", "Ge", "Ge", "Ge", "Ge", "Si", "Si", "Si", "Si", "Ge", "Ge", "Ge", "Ge", "Si", "Si", "Si", "Si", "Ge", "Ge", "Ge", "Ge", "Si", "Si", "Si", "Si", "Ge", "Ge", "Ge", "Ge", "Si", "Si", "Si", "Si", "Ir", "Ir", "Ir", "Ir", "Zr", "Zr", "Zr", "Zr", "Ir", "Ir", "Ir", "Ir", "Ir", "Ir", "Ir", "Ir", "Zr", "Zr", "Zr", "Zr", "Ir", "Ir", "Ir", "Ir", "Ir", "Ir", "Ir", "Ir", "Ir", "Ir", "Ir", "Ir", "Zr", "Zr", "Zr", "Zr", "Ir", "Ir", "Ir", "Ir"], "cartesian_positions_angstrom": [[5.882, 1.968, -15.575], [5.882, 5.889, -15.575], [1.962, 5.889, -15.575], [1.962, 1.968, -15.575], [3.922, 3.928, -15.562], [7.843, 3.928, -15.562], [7.843, 7.848, -15.562], [3.922, 7.848, -15.562], [3.924, 1.967, -13.684], [7.844, 1.967, -13.684], [7.844, 5.888, -13.684], [3.924, 5.888, -13.684], [5.881, 3.927, -13.52], [1.96, 7.848, -13.52], [5.881, 7.848, -13.52], [1.96, 3.927, -13.52], [3.919, 3.926, -11.845], [7.84, 3.926, -11.845], [7.84, 7.846, -11.845], [3.919, 7.846, -11.845], [3.923, 1.964, -10.402], [7.844, 1.964, -10.402], [3.923, 5.885, -10.402], [7.844, 5.885, -10.402], [1.963, 1.966, -9.033], [5.883, 1.966, -9.033], [1.963, 5.887, -9.033], [5.883, 5.887, -9.033], [5.881, 3.926, -7.636], [1.961, 3.926, -7.636], [1.961, 7.846, -7.636], [5.881, 7.846, -7.636], [3.92, 3.922, -6.243], [3.92, 0.001, -6.243], [-0.0, 3.922, -6.243], [-0.0, 0.001, -6.243], [3.921, 5.881, -4.852], [3.921, 1.96, -4.852], [0.0, 5.881, -4.852], [0.0, 1.96, -4.852], [5.881, 1.96, -3.465], [5.881, 5.881, -3.465], [1.96, 1.96, -3.465], [1.96, 5.881, -3.465], [5.881, 3.921, -2.079], [5.881, 0.0, -2.079], [1.96, 3.921, -2.079], [1.96, 0.0, -2.079], [0.0, 0.0, -0.693], [0.0, 3.921, -0.693], [3.921, 0.0, -0.693], [3.921, 3.921, -0.693], [0.0, 1.96, 0.693], [0.0, 5.881, 0.693], [3.921, 1.96, 0.693], [3.921, 5.881, 0.693], [1.96, 5.881, 2.079], [1.96, 1.96, 2.079], [5.881, 5.881, 2.079], [5.881, 1.96, 2.079], [1.96, 0.0, 3.465], [1.96, 3.921, 3.465], [5.881, 0.0, 3.465], [5.881, 3.921, 3.465], [3.921, 3.921, 4.852], [3.921, 0.0, 4.852], [7.841, 3.921, 4.852], [7.841, 0.0, 4.852], [3.92, 5.88, 6.242], [3.92, 1.959, 6.242], [7.841, 5.88, 6.242], [7.841, 1.959, 6.242], [1.959, 1.957, 7.633], [1.959, 5.877, 7.633], [5.88, 1.956, 7.633], [5.88, 5.877, 7.633], [1.96, 3.916, 9.027], [1.96, 7.836, 9.027], [5.88, 7.836, 9.027], [5.88, 3.916, 9.027], [-0.002, 7.832, 10.423], [-0.002, 3.911, 10.423], [3.919, 7.832, 10.423], [3.919, 3.911, 10.423], [-0.002, 5.869, 11.793], [3.919, 1.949, 11.793], [-0.002, 1.948, 11.793], [3.919, 5.869, 11.793], [1.957, 1.956, 13.234], [1.957, 5.877, 13.234], [5.878, 5.877, 13.234], [5.878, 1.956, 13.234], [1.955, 3.915, 14.912], [5.876, 3.915, 14.912], [1.955, 7.835, 14.912], [5.875, 7.835, 14.912], [7.837, 5.873, 15.072], [3.916, 1.952, 15.072], [7.837, 1.952, 15.072], [3.916, 5.872, 15.072], [1.956, 5.875, 16.95], [5.877, 1.954, 16.95], [1.956, 1.954, 16.95], [5.877, 5.875, 16.95], [-0.002, 3.913, 16.963], [3.919, 7.834, 16.963], [3.919, 3.913, 16.963], [-0.002, 7.834, 16.963], [7.835, 1.956, 18.981], [7.835, 5.876, 18.981], [3.915, 1.956, 18.981], [3.915, 5.876, 18.981], [1.955, 3.914, 18.956], [1.954, 7.835, 18.956], [5.875, 3.914, 18.956], [5.875, 7.835, 18.956], [1.956, 1.955, 20.959], [1.956, 5.875, 20.959], [5.876, 1.955, 20.959], [5.876, 5.875, 20.959], [7.838, 3.915, 20.954], [7.838, 7.836, 20.953], [3.917, 3.915, 20.953], [3.917, 7.836, 20.954], [7.835, 1.957, 22.931], [7.835, 5.877, 22.931], [3.914, 1.957, 22.931], [3.914, 5.877, 22.931], [1.954, 3.915, 22.961], [1.954, 7.835, 22.961], [5.875, 3.915, 22.961], [5.875, 7.835, 22.961]]}, "structure_relaxed_in_r2scan": {"lattice_angstrom": [[7.841, 0.0, 0.0], [0.0, 7.841, 0.0], [-3.926, -0.01, 40.488]], "species": ["Ir", "Ir", "Ir", "Ir", "Ir", "Ir", "Ir", "Ir", "Zr", "Zr", "Zr", "Zr", "Ir", "Ir", "Ir", "Ir", "Si", "Si", "Si", "Si", "Ge", "Ge", "Ge", "Ge", "Si", "Si", "Si", "Si", "Ge", "Ge", "Ge", "Ge", "Si", "Si", "Si", "Si", "Ge", "Ge", "Ge", "Ge", "Si", "Si", "Si", "Si", "Ge", "Ge", "Ge", "Ge", "Si", "Si", "Si", "Si", "Ge", "Ge", "Ge", "Ge", "Si", "Si", "Si", "Si", "Ge", "Ge", "Ge", "Ge", "Si", "Si", "Si", "Si", "Ge", "Ge", "Ge", "Ge", "Si", "Si", "Si", "Si", "Ge", "Ge", "Ge", "Ge", "Si", "Si", "Si", "Si", "Ge", "Ge", "Ge", "Ge", "Si", "Si", "Si", "Si", "Ir", "Ir", "Ir", "Ir", "Zr", "Zr", "Zr", "Zr", "Ir", "Ir", "Ir", "Ir", "Ir", "Ir", "Ir", "Ir", "Zr", "Zr", "Zr", "Zr", "Ir", "Ir", "Ir", "Ir", "Ir", "Ir", "Ir", "Ir", "Ir", "Ir", "Ir", "Ir", "Zr", "Zr", "Zr", "Zr", "Ir", "Ir", "Ir", "Ir"], "cartesian_positions_angstrom": [[5.882, 1.964, -15.54], [5.882, 5.885, -15.54], [1.962, 5.885, -15.54], [1.962, 1.964, -15.54], [3.922, 3.924, -15.557], [7.843, 3.924, -15.557], [7.843, 7.845, -15.557], [3.922, 7.845, -15.557], [3.922, 1.964, -13.679], [7.843, 1.964, -13.679], [7.843, 5.885, -13.679], [3.922, 5.885, -13.679], [5.882, 3.924, -13.514], [1.962, 7.845, -13.514], [5.882, 7.845, -13.514], [1.962, 3.924, -13.514], [3.922, 3.924, -11.842], [7.842, 3.924, -11.842], [7.842, 7.845, -11.842], [3.922, 7.845, -11.842], [3.922, 1.963, -10.42], [7.842, 1.963, -10.42], [3.922, 5.884, -10.42], [7.842, 5.884, -10.42], [1.961, 1.962, -9.037], [5.882, 1.962, -9.037], [1.961, 5.883, -9.037], [5.882, 5.883, -9.037], [5.881, 3.922, -7.642], [1.961, 3.922, -7.642], [1.961, 7.843, -7.642], [5.881, 7.843, -7.642], [3.921, 3.921, -6.248], [3.921, 0.0, -6.248], [0.0, 3.921, -6.248], [0.0, 0.0, -6.248], [3.921, 5.881, -4.852], [3.921, 1.96, -4.852], [0.0, 5.881, -4.852], [0.0, 1.96, -4.852], [5.881, 1.96, -3.465], [5.881, 5.881, -3.465], [1.96, 1.96, -3.465], [1.96, 5.881, -3.465], [5.881, 3.921, -2.079], [5.881, 0.0, -2.079], [1.96, 3.921, -2.079], [1.96, 0.0, -2.079], [0.0, 0.0, -0.693], [0.0, 3.921, -0.693], [3.921, 0.0, -0.693], [3.921, 3.921, -0.693], [0.0, 1.96, 0.693], [0.0, 5.881, 0.693], [3.921, 1.96, 0.693], [3.921, 5.881, 0.693], [1.96, 5.881, 2.079], [1.96, 1.96, 2.079], [5.881, 5.881, 2.079], [5.881, 1.96, 2.079], [1.96, 0.0, 3.465], [1.96, 3.921, 3.465], [5.881, 0.0, 3.465], [5.881, 3.921, 3.465], [3.921, 3.921, 4.852], [3.921, 0.0, 4.852], [7.841, 3.921, 4.852], [7.841, 0.0, 4.852], [3.919, 5.88, 6.248], [3.919, 1.96, 6.248], [7.84, 5.88, 6.247], [7.84, 1.96, 6.247], [1.958, 1.958, 7.642], [1.958, 5.878, 7.642], [5.88, 1.958, 7.642], [5.88, 5.878, 7.642], [1.959, 3.918, 9.037], [1.959, 7.838, 9.037], [5.878, 7.838, 9.036], [5.878, 3.918, 9.036], [-0.002, 7.837, 10.431], [-0.002, 3.916, 10.431], [3.919, 7.837, 10.432], [3.919, 3.916, 10.432], [-0.003, 5.877, 11.816], [3.918, 1.956, 11.816], [-0.003, 1.956, 11.816], [3.918, 5.877, 11.816], [1.957, 1.956, 13.238], [1.957, 5.877, 13.238], [5.878, 5.877, 13.238], [5.878, 1.956, 13.238], [1.957, 3.915, 14.913], [5.878, 3.915, 14.913], [1.957, 7.836, 14.913], [5.878, 7.836, 14.913], [7.838, 5.875, 15.076], [3.918, 1.954, 15.076], [7.838, 1.954, 15.076], [3.918, 5.875, 15.076], [1.957, 5.875, 16.955], [5.878, 1.955, 16.955], [1.957, 1.955, 16.955], [5.878, 5.875, 16.955], [-0.004, 3.914, 16.937], [3.917, 7.835, 16.937], [3.917, 3.914, 16.937], [-0.004, 7.835, 16.937], [7.838, 1.954, 18.968], [7.838, 5.875, 18.968], [3.917, 1.955, 18.968], [3.917, 5.875, 18.968], [1.957, 3.915, 18.953], [1.957, 7.835, 18.953], [5.877, 3.915, 18.953], [5.877, 7.835, 18.953], [1.956, 1.955, 20.95], [1.956, 5.875, 20.95], [5.877, 1.955, 20.95], [5.877, 5.875, 20.95], [7.837, 3.915, 20.938], [7.837, 7.836, 20.938], [3.916, 3.915, 20.938], [3.916, 7.836, 20.938], [7.837, 1.955, 22.919], [7.837, 5.875, 22.919], [3.917, 1.955, 22.919], [3.917, 5.875, 22.919], [1.956, 3.915, 22.935], [1.956, 7.836, 22.935], [5.877, 3.915, 22.935], [5.877, 7.836, 22.935]]}}, {"contact_face": "(100)", "contact_strains_percent": [-0.9, -0.9], "area_angstrom2": 76.9, "formula": "Ge40Ir51Si44Zr16", "electron_barrier_eV": 0.57, "hole_barrier_eV": 0.46, "interface_energy_J_per_m2": 0.25, "rough_electron_barriers_at_the_semiconductors_upper_and_lower_faces_from_the_field_in_its_middle_eV": [0.43, 0.71], "depth_of_the_deepest_atom_whose_bonding_differs_from_the_bulks_angstrom": 4.1, "k_mesh": [4, 4, 1], "largest_force_eV_per_angstrom": 0.05, "relaxation_settled": true, "thickest_mixed_layer_angstrom": 1.8, "contact_atoms": 67, "contact_atoms_over_3.6_angstrom_from_the_semiconductors": 32, "structure_from_the_learned_potential": {"lattice_angstrom": [[3.921, 7.841, 0.0], [-7.841, 3.921, 0.0], [0.377, 3.4, 36.215]], "species": ["Ir", "Zr", "Zr", "Ir", "Ir", "Ir", "Zr", "Ir", "Zr", "Zr", "Si", "Si", "Ir", "Ir", "Ir", "Ir", "Si", "Ir", "Ir", "Ir", "Ir", "Si", "Si", "Ge", "Ge", "Ge", "Ge", "Ge", "Si", "Si", "Si", "Si", "Si", "Ge", "Ge", "Ge", "Ge", "Ge", "Si", "Si", "Si", "Si", "Si", "Ge", "Ge", "Ge", "Ge", "Ge", "Si", "Si", "Si", "Si", "Si", "Ge", "Ge", "Ge", "Ge", "Ge", "Si", "Si", "Si", "Si", "Si", "Ge", "Ge", "Ge", "Ge", "Ge", "Si", "Si", "Si", "Si", "Si", "Ge", "Ge", "Ge", "Ge", "Ge", "Si", "Si", "Si", "Si", "Si", "Ge", "Ge", "Ge", "Ge", "Ge", "Si", "Si", "Si", "Si", "Si", "Ge", "Ge", "Ge", "Ge", "Ge", "Zr", "Ir", "Ir", "Ir", "Si", "Ir", "Ir", "Si", "Si", "Ir", "Si", "Ir", "Ir", "Ir", "Zr", "Zr", "Zr", "Ir", "Zr", "Ir", "Zr", "Ir", "Ir", "Ir", "Ir", "Ir", "Ir", "Ir", "Ir", "Ir", "Ir", "Ir", "Ir", "Zr", "Zr", "Zr", "Zr", "Zr", "Ir", "Ir", "Ir", "Ir", "Ir", "Ir", "Ir", "Ir", "Ir", "Ir", "Ir", "Ir", "Ir", "Ir", "Ir"], "cartesian_positions_angstrom": [[-1.618, 9.834, -14.849], [0.188, 3.877, -14.886], [-2.867, 1.649, -14.813], [-4.834, 7.451, -14.732], [-0.134, 1.14, -14.699], [-2.492, 4.371, -14.682], [-4.327, 10.146, -14.729], [0.821, 6.682, -14.648], [-5.255, 4.718, -14.69], [-2.022, 7.12, -14.609], [1.564, 5.04, -12.854], [2.31, 8.118, -12.806], [-6.416, 6.45, -12.754], [-0.762, 5.451, -12.725], [-1.284, 2.741, -12.731], [-3.668, 5.859, -12.708], [-2.016, 9.316, -12.621], [-4.101, 3.073, -12.488], [-0.04, 8.032, -12.32], [-3.336, 11.409, -12.206], [-4.117, 8.416, -12.191], [-5.35, 4.759, -11.404], [-2.355, 4.374, -11.332], [-0.096, 1.738, -10.722], [0.003, 6.338, -10.53], [-0.041, 9.562, -10.365], [-3.847, 6.756, -10.359], [-3.877, 9.965, -10.272], [-5.917, 5.84, -9.2], [-1.938, 5.877, -9.124], [-1.936, 1.889, -9.078], [1.91, 5.975, -9.053], [-1.939, 9.757, -8.892], [1.908, 3.925, -7.741], [-1.941, 3.897, -7.701], [-5.842, 3.955, -7.635], [1.959, 7.853, -7.578], [-1.967, 7.777, -7.562], [-0.004, 7.84, -6.208], [-3.887, 3.929, -6.256], [-3.975, 7.832, -6.267], [0.027, 0.007, -6.24], [-0.007, 3.919, -6.271], [-3.921, 1.96, -4.852], [-3.921, 5.881, -4.852], [-3.921, 9.802, -4.852], [0.0, 1.96, -4.852], [0.0, 5.881, -4.852], [1.96, 5.881, -3.465], [-1.96, 1.96, -3.465], [-1.96, 5.881, -3.465], [-1.96, 9.802, -3.465], [-5.881, 5.881, -3.465], [1.96, 7.841, -2.079], [-1.96, 3.921, -2.079], [-1.96, 7.841, -2.079], [-5.881, 3.921, -2.079], [1.96, 3.921, -2.079], [-3.921, 7.841, -0.693], [0.0, 0.0, -0.693], [0.0, 3.921, -0.693], [0.0, 7.841, -0.693], [-3.921, 3.921, -0.693], [-3.921, 9.802, 0.693], [0.0, 1.96, 0.693], [0.0, 5.881, 0.693], [-3.921, 1.96, 0.693], [-3.921, 5.881, 0.693], [-1.96, 5.881, 2.079], [-1.96, 9.802, 2.079], [-5.881, 5.881, 2.079], [1.96, 5.881, 2.079], [-1.96, 1.96, 2.079], [-1.96, 7.841, 3.465], [-5.881, 3.921, 3.465], [1.96, 3.921, 3.465], [1.96, 7.841, 3.465], [-1.96, 3.921, 3.465], [0.0, 3.921, 4.852], [0.0, 7.841, 4.852], [-3.921, 3.921, 4.852], [-3.921, 7.841, 4.852], [0.0, 0.0, 4.852], [-0.052, 5.854, 6.239], [-3.985, 1.978, 6.205], [-3.868, 5.889, 6.246], [-3.914, 9.805, 6.229], [-0.003, 1.951, 6.318], [1.939, 5.81, 7.524], [-1.972, 9.86, 7.653], [-2.096, 1.99, 7.664], [-1.949, 5.917, 7.722], [-5.793, 5.779, 7.69], [-1.796, 7.951, 9.058], [-2.261, 3.978, 9.121], [-5.617, 3.816, 9.236], [-5.372, 7.561, 9.238], [1.056, 8.127, 9.313], [-0.206, 1.862, 9.738], [2.274, 6.051, 9.771], [-3.504, 7.851, 10.86], [-3.855, 3.554, 10.982], [0.687, 5.401, 11.312], [-0.485, 8.486, 11.308], [-1.177, 3.944, 11.339], [-4.394, 5.702, 11.43], [-3.929, 10.187, 11.444], [2.296, 8.315, 11.454], [-1.658, 6.43, 11.492], [-6.606, 4.257, 11.476], [1.5, 3.164, 11.511], [-2.858, 2.179, 13.33], [-1.613, 10.37, 13.388], [-0.146, 1.913, 13.44], [-4.756, 8.176, 13.56], [-2.052, 7.646, 13.521], [0.7, 7.327, 13.583], [0.313, 4.631, 13.579], [-2.528, 4.879, 13.627], [-5.25, 5.384, 13.611], [-4.35, 10.916, 13.637], [2.242, 8.546, 15.517], [-4.074, 3.76, 15.479], [-6.381, 6.952, 15.503], [-0.898, 6.155, 15.515], [-3.204, 9.309, 15.505], [-6.768, 4.194, 15.53], [-1.299, 3.39, 15.494], [-3.636, 6.562, 15.508], [1.881, 5.777, 15.516], [-0.493, 8.906, 15.477], [-0.1, 1.847, 17.508], [-2.472, 4.966, 17.488], [-4.803, 8.134, 17.498], [0.68, 7.35, 17.508], [-1.691, 10.474, 17.52], [-4.427, 10.875, 17.516], [-2.867, 2.236, 17.51], [-5.196, 5.375, 17.511], [0.277, 4.586, 17.492], [-2.05, 7.744, 17.512], [2.258, 8.516, 19.507], [-4.025, 3.794, 19.504], [-6.382, 6.946, 19.498], [-0.914, 6.142, 19.458], [-3.25, 9.319, 19.55], [-6.764, 4.184, 19.528], [-1.271, 3.396, 19.521], [-3.611, 6.603, 19.466], [1.85, 5.741, 19.472], [-0.518, 8.953, 19.538]]}, "structure_relaxed_in_r2scan": {"lattice_angstrom": [[3.921, 7.841, 0.0], [-7.841, 3.921, 0.0], [0.342, 3.451, 36.193]], "species": ["Ir", "Zr", "Zr", "Ir", "Ir", "Ir", "Zr", "Ir", "Zr", "Zr", "Si", "Si", "Ir", "Ir", "Ir", "Ir", "Si", "Ir", "Ir", "Ir", "Ir", "Si", "Si", "Ge", "Ge", "Ge", "Ge", "Ge", "Si", "Si", "Si", "Si", "Si", "Ge", "Ge", "Ge", "Ge", "Ge", "Si", "Si", "Si", "Si", "Si", "Ge", "Ge", "Ge", "Ge", "Ge", "Si", "Si", "Si", "Si", "Si", "Ge", "Ge", "Ge", "Ge", "Ge", "Si", "Si", "Si", "Si", "Si", "Ge", "Ge", "Ge", "Ge", "Ge", "Si", "Si", "Si", "Si", "Si", "Ge", "Ge", "Ge", "Ge", "Ge", "Si", "Si", "Si", "Si", "Si", "Ge", "Ge", "Ge", "Ge", "Ge", "Si", "Si", "Si", "Si", "Si", "Ge", "Ge", "Ge", "Ge", "Ge", "Zr", "Ir", "Ir", "Ir", "Si", "Ir", "Ir", "Si", "Si", "Ir", "Si", "Ir", "Ir", "Ir", "Zr", "Zr", "Zr", "Ir", "Zr", "Ir", "Zr", "Ir", "Ir", "Ir", "Ir", "Ir", "Ir", "Ir", "Ir", "Ir", "Ir", "Ir", "Ir", "Zr", "Zr", "Zr", "Zr", "Zr", "Ir", "Ir", "Ir", "Ir", "Ir", "Ir", "Ir", "Ir", "Ir", "Ir", "Ir", "Ir", "Ir", "Ir", "Ir"], "cartesian_positions_angstrom": [[-1.586, 9.783, -14.851], [0.216, 3.818, -14.87], [-2.834, 1.599, -14.825], [-4.798, 7.384, -14.708], [-0.107, 1.096, -14.687], [-2.459, 4.32, -14.647], [-4.319, 10.102, -14.713], [0.843, 6.627, -14.625], [-5.221, 4.668, -14.698], [-1.98, 7.05, -14.633], [1.582, 4.965, -12.839], [2.257, 8.065, -12.8], [-6.427, 6.361, -12.751], [-0.734, 5.402, -12.689], [-1.262, 2.663, -12.709], [-3.653, 5.819, -12.7], [-2.079, 9.336, -12.668], [-4.065, 3.027, -12.528], [-0.088, 8.041, -12.329], [-3.374, 11.41, -12.16], [-4.109, 8.374, -12.143], [-5.322, 4.692, -11.442], [-2.34, 4.293, -11.397], [-0.086, 1.706, -10.669], [-0.029, 6.339, -10.522], [-0.044, 9.558, -10.376], [-3.85, 6.662, -10.341], [-3.915, 9.936, -10.245], [-5.928, 5.863, -9.166], [-1.912, 5.955, -9.037], [-1.959, 1.88, -9.061], [1.884, 5.977, -9.045], [-1.945, 9.769, -8.915], [1.907, 3.941, -7.712], [-1.94, 3.91, -7.706], [-5.852, 3.953, -7.642], [1.948, 7.852, -7.565], [-1.966, 7.828, -7.521], [0.002, 7.846, -6.188], [-3.893, 3.929, -6.262], [-3.976, 7.841, -6.248], [0.023, 0.004, -6.239], [-0.012, 3.92, -6.259], [-3.921, 1.96, -4.852], [-3.921, 5.881, -4.852], [-3.921, 9.802, -4.852], [0.0, 1.96, -4.852], [0.0, 5.881, -4.852], [1.96, 5.881, -3.465], [-1.96, 1.96, -3.465], [-1.96, 5.881, -3.465], [-1.96, 9.802, -3.465], [-5.881, 5.881, -3.465], [1.96, 7.841, -2.079], [-1.96, 3.921, -2.079], [-1.96, 7.841, -2.079], [-5.881, 3.921, -2.079], [1.96, 3.921, -2.079], [-3.921, 7.841, -0.693], [0.0, 0.0, -0.693], [0.0, 3.921, -0.693], [0.0, 7.841, -0.693], [-3.921, 3.921, -0.693], [-3.921, 9.802, 0.693], [0.0, 1.96, 0.693], [0.0, 5.881, 0.693], [-3.921, 1.96, 0.693], [-3.921, 5.881, 0.693], [-1.96, 5.881, 2.079], [-1.96, 9.802, 2.079], [-5.881, 5.881, 2.079], [1.96, 5.881, 2.079], [-1.96, 1.96, 2.079], [-1.96, 7.841, 3.465], [-5.881, 3.921, 3.465], [1.96, 3.921, 3.465], [1.96, 7.841, 3.465], [-1.96, 3.921, 3.465], [0.0, 3.921, 4.852], [0.0, 7.841, 4.852], [-3.921, 3.921, 4.852], [-3.921, 7.841, 4.852], [0.0, 0.0, 4.852], [-0.043, 5.847, 6.247], [-3.992, 1.98, 6.202], [-3.86, 5.894, 6.24], [-3.907, 9.803, 6.227], [0.001, 1.95, 6.319], [1.952, 5.764, 7.526], [-1.977, 9.881, 7.651], [-2.102, 2.028, 7.642], [-1.94, 5.925, 7.72], [-5.772, 5.816, 7.682], [-1.788, 7.958, 9.045], [-2.237, 3.99, 9.117], [-5.62, 3.842, 9.233], [-5.408, 7.627, 9.246], [1.041, 8.195, 9.297], [-0.219, 1.846, 9.768], [2.336, 6.187, 9.734], [-3.505, 7.837, 10.82], [-3.823, 3.592, 10.97], [0.828, 5.382, 11.305], [-0.507, 8.588, 11.293], [-1.15, 4.058, 11.308], [-4.419, 5.722, 11.413], [-3.952, 10.109, 11.505], [2.285, 8.339, 11.439], [-1.578, 6.482, 11.487], [-6.643, 4.202, 11.469], [1.465, 3.119, 11.491], [-2.878, 2.198, 13.306], [-1.619, 10.393, 13.431], [-0.153, 1.895, 13.442], [-4.769, 8.161, 13.57], [-2.063, 7.667, 13.494], [0.696, 7.33, 13.55], [0.315, 4.626, 13.565], [-2.511, 4.888, 13.583], [-5.262, 5.377, 13.582], [-4.381, 10.91, 13.634], [2.224, 8.544, 15.51], [-4.064, 3.773, 15.467], [-6.393, 6.95, 15.485], [-0.899, 6.153, 15.48], [-3.218, 9.312, 15.498], [-6.779, 4.205, 15.521], [-1.314, 3.393, 15.47], [-3.636, 6.557, 15.472], [1.866, 5.778, 15.501], [-0.5, 8.896, 15.471], [-0.114, 1.844, 17.506], [-2.466, 4.971, 17.464], [-4.811, 8.125, 17.471], [0.67, 7.348, 17.49], [-1.691, 10.477, 17.498], [-4.432, 10.875, 17.51], [-2.869, 2.237, 17.503], [-5.208, 5.379, 17.487], [0.276, 4.581, 17.487], [-2.067, 7.744, 17.497], [2.242, 8.509, 19.509], [-4.029, 3.794, 19.484], [-6.391, 6.933, 19.49], [-0.917, 6.145, 19.439], [-3.26, 9.312, 19.529], [-6.785, 4.187, 19.52], [-1.284, 3.395, 19.514], [-3.615, 6.594, 19.439], [1.84, 5.744, 19.455], [-0.515, 8.942, 19.522]]}}], "notes_on_the_results": {"notes": ["in 1 of its 2 cells the two crystals have mixed, so the interface isn't abrupt: the barrier there is that of the mixed layer found, and not of the contact's own crystal and face, and the interface energy includes the heat of that reaction, as far as this thin cell and short search let it go", "the search could add or remove atoms at the chemical potentials given, as if from a reservoir, and the interface energy includes what that gained; had the two crystals been their only source, with pure elements left over, the same cells would give 0.62 J/m², or less if those elements reacted in turn"]}, "run_times": ["structure search with the learned potential PET-MAD, 3 runs (123 to 151 atoms): 530 to 982 s each on 16 vCPUs (AMD EPYC, Intel Xeon).", "r²SCAN relaxation in our DFT code, 2 runs (132 to 151 atoms): 87 to 218 s each on 16 vCPUs (AMD EPYC).", "r²SCAN single point in our DFT code (132 atoms): 891 s on 16 vCPUs (Intel Xeon).", "r²SCAN single point in our DFT code (151 atoms): 318 s on 16 vCPUs (AMD EPYC)."]}